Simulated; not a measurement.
{"formula": "NaI", "space_group": "Fm-3m", "property": "the elastic constants, and the bulk, shear and Young's moduli, in a hybrid", "method": {"name": "small strains in a hybrid, starting from the crystal as relaxed in PBE0", "program": "dft", "run_in": "PBE0", "as_run": ["The DFT code strained the relaxed crystal in PBE0. Its stresses are corrected for a coarse k-mesh by runs of r²SCAN."], "in_general": "The crystal is strained slightly along each independent direction, in the hybrid that relaxed it and its own magnetic order. Each cell's atoms are relaxed on a coarse k-mesh, and r²SCAN's change of stress on a fine one corrects for that, except in a magnetic or correlated insulator, or where a strain nearly closes r²SCAN's gap. The moduli are Hill's means at 0 K. The DFT code relaxes the crystal and each strained cell's atoms, and gives the stresses. Our own scripts combine them and fit the constants."}, "notes": ["The DFT code strained the relaxed crystal in PBE0. Its stresses are corrected for a coarse k-mesh by runs of r²SCAN."], "values": {"bulk_modulus_in_GPa": 16, "shear_modulus_in_GPa": 9, "Young's_modulus_in_GPa": 23}, "structure": {"cell": {"a": 6.488}, "sites": [["Na", "4a", 0, 0, 0], ["I", "4b", 0.5, 0.5, 0.5]], "relaxed_in": "PBE0", "starting_structure": "a measured one from the Crystallography Open Database"}, "notes_on_the_results": {"notes": ["Elastic constants in GPa (atoms relaxed under strains of about 1%): C₁₁ = 31.6, C₁₂ = 8.0, C₄₄ = 7.5.", "A polycrystal, by Hill's mean: bulk modulus 15.9 GPa, shear modulus 9.0 GPa, Young's modulus 22.7 GPa, Poisson's ratio 0.26.", "Held at the hybrid's lattice and not its own, and with its atoms relaxed, r²SCAN gives a bulk modulus of 16.2 GPa and a shear modulus of 9.7 GPa."]}, "run_times": {"this_calculation": ["r²SCAN relaxation in a fixed cell for the elastic constants, 3 runs (2 atoms, 7×7×7 k-mesh, 1 step): 2 to 5 s each on 4 vCPUs (AMD EPYC), summing to 12 s.", "PBE0 relaxation in a fixed cell for the elastic constants, 2 runs (2 atoms, 4×4×4 k-mesh, 1 step): 5 to 6 s each on 16 vCPUs (AMD EPYC).", "r²SCAN single point for the elastic constants, 4 runs (2 atoms): from 2 s (4×4×4 k-mesh) to 3 s (7×7×7 k-mesh) on 4 vCPUs (AMD EPYC), summing to 10 s.", "Together these used 4.4 vCPU-minutes."]}}